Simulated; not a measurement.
{"formula": "K4ZnBi2", "space_group": "C222_1", "property": "surface energy and band edges", "of": {"face": "(1 1 0)", "termination": "half a plane of K, with K at 0.62 Å beneath it as cut"}, "method": {"name": "r²SCAN+rVV10 on a slab, with HSE06 for the band edges that are marked so", "program": "dft", "known_error": "In our tests on ten faces, ionisation energies were on average 0.4 eV off in HSE06 and 0.8 in r²SCAN, and up to 1.1 and 1.7 too low (MgO), and seven faces' affinities 0.3 and 0.4 eV off on average, and up to 0.9 and 1.2; the surface energy is untested."}, "notes": ["The cut leaves half of one plane on each side, and a face that ends in a whole plane can have very different values.", "The cut breaks 11.5 K–Bi (3.49 to 4.06 Å) bonds per nm², besides 13.5 K–K (3.91 to 4.34 Å) and 3.8 K–Zn (3.56 to 3.93 Å) contacts, for the two new faces together.", "The slab is bare and stoichiometric. A learned potential (PET-OMat) chose its cut and starting positions, from which r²SCAN+rVV10 relaxed it, with its middle held. A reconstruction may have been missed.", "The remaining notes are on the crystal's structure and ground state.", "The ground state's two gaps alone don't show whether spin–orbit coupling has inverted the bands.", "Without spin–orbit coupling, the gap in r²SCAN+rVV10 of a compound of Pb, Bi or Po can be far wider than the real one, as it is in PbTe and Bi₂Te₃.", "With spin–orbit coupling a gap in r²SCAN+rVV10 is usually too narrow, unless the bands are inverted, so it needn't be nearer the real one than the gap without."], "caution": "Some of these results are doubtful; see the notes after them.", "structure": {"cell": {"a": 6.237, "b": 10.455, "c": 17.098}, "sites": [["K", "4a", 0.1148, 0, 0], ["K", "4b", 0, -0.0011, 0.25], ["K", "8c", 0.1035, 0.3352, 0.8954], ["Zn", "4b", 0, 0.3353, 0.25], ["Bi", "8c", 0.1127, 0.326, 0.107]], "relaxed_in": "r²SCAN+rVV10", "starting_structure": "a measured one from the Crystallography Open Database", "slab": {"atoms": 42, "thickness_A": 16.1, "surface_cell": {"a": 6.09, "b": 17.1, "gamma": 90.0}}}, "values": {"surface_energy_J_per_m2": 0.3, "ionisation_energy_eV": 2.57, "electron_affinity_eV": 1.68, "ionisation_energy_hse06_eV": 2.68, "electron_affinity_hse06_eV": 1.71, "gap_at_face_eV": 0.89, "tensile_surface_stress_averaged_over_directions_N_per_m": 0.1, "outer_atoms_move_out_from_slab_middle_A": {"K": -0.07}}, "ground_state": {"method": "r²SCAN+rVV10", "program": "dft", "energy_above_hull_meV_per_atom": 0, "magnetic_order": "none"}, "notes_on_the_results": {"notes": ["The values leave out spin–orbit coupling, which takes the crystal's gap from 0.89 to 0.53 eV, and can move both band edges. If it inverts the bands, the real face may have states that cross the gap."]}, "run_times": {"this_property": ["The learned potential PET-OMat, first guess at the structure, which DFT may not use (14 atoms): 13 s on 4 vCPUs (AMD EPYC).", "The learned potential PET-OMat, screening and relaxations of candidate slabs, 3 runs (at most 128 atoms): from 78 s (1 face) to 6.1 min (13 faces) on 16 vCPUs, summing to 9.0 min.", "r²SCAN+rVV10 relaxation in a fixed cell (28 atoms, 12 k-points, cell with vacuum, 5 steps): 2.8 min on 4 vCPUs (Intel Xeon 6975P-C).", "r²SCAN+rVV10 single point, 4 runs: from 45 s (14 atoms, 70 k-points) to 79 s (28 atoms, 15 k-points, cell with vacuum) on 4 vCPUs, summing to 4.1 min.", "r²SCAN+rVV10 relaxation in a fixed cell, 5 runs (cell with vacuum): from 55 s (28 atoms, 8 k-points, 5 steps) to 4.0 min (56 atoms, 12 k-points, 13 steps) on 16 vCPUs (AMD EPYC), summing to 8.5 min.", "r²SCAN+rVV10 single point, 5 runs (cell with vacuum): from 33 s (28 atoms, 10 k-points) to 56 s (56 atoms, 15 k-points) on 16 vCPUs (AMD EPYC), summing to 3.4 min.", "r²SCAN+rVV10 single point, 2 runs (28 atoms, 3 k-points, cell with vacuum): 40 to 41 s each on 4 vCPUs (AMD EPYC).", "r²SCAN+rVV10 single point with band energies, 3 runs (bands at 14 k-points, cell with vacuum): from 85 s (42 atoms, 10 k-points) to 2.0 min (56 atoms, 15 k-points) on 16 vCPUs (AMD EPYC), summing to 5.0 min.", "r²SCAN+rVV10 single point with band energies, 2 runs (14 atoms, bands at 1 k-point): 21 s (30 k-points) and 22 s (42 k-points) on 4 vCPUs (AMD EPYC).", "HSE06 single point with band energies (14 atoms, 30 k-points, bands at 3 k-points): 26 s on 32 vCPUs (AMD EPYC).", "HSE06 single point, 2 runs (28 atoms, 3 k-points, cell with vacuum): 73 to 86 s each on 16 vCPUs (AMD EPYC).", "Together these used 8.4 vCPU-hours.", "These runs were for 3 cuts of its faces together."]}}